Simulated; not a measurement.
{"formula": "Sr2Pd3AuSi4", "space_group": "P-4m2", "property": "optical response and colour of a metal", "method": {"name": "r²SCAN", "program": "dft", "known_error": "In our tests on 21 metals, its reflectance near 633 nm missed the measured one by 4 percentage points in the median, but by 19 to 28 in copper, TiN and AuAl₂, and in an earlier test by 38 in VN."}, "notes": ["The spectrum is that of independent particles, without local fields or spin–orbit coupling. The free electrons' damping isn't calculated, but taken as 0.1 eV. The transitions between bands are smeared by 0.1 eV, and their lifetimes, which would smooth peaks and dips, are left out.", "A reflectance is a flat surface's at normal incidence, and the colour is that of its mirror reflection in daylight. They and ε are means over polarisations. The film is free-standing and has that mean ε, and the sunlight is AM1.5G. The sphere is far smaller than the wavelength, and a value for a range is a mean over photon energy.", "The lowest plasmon is taken as the first energy at which ε₁ rises through zero with an ε₂ under 2, or under 5 if that zero is sharp. The strongest peak of energy loss can lie far higher. Over 8 eV ε₁ often grazes zero, so the plasmon can be many eV wide, and another zero could have counted. Its energy hasn't been tested against measurement."], "values": {"unscreened_plasma_energy_of_free_electrons_eV": 4.9, "polarisation_of_plasmon_and_onset": "none, as they are those of the mean ε", "lowest_plasmon_eV": 14.66, "interband_onset_eV": null, "reflectance_percent": {"450 nm": 38, "550 nm": 51, "633 nm": 62, "650 nm": 61}, "permittivity_at_633_nm": {"ε1": -7.3, "ε2": 10}, "interband_ε2": {"0.5 eV": 53, "0.75 eV": 29, "1 eV": 20, "1.25 eV": 16, "1.5 eV": 14, "2 eV": 9.2, "3 eV": 8.2, "5 eV": 5.9}, "plasmonic_quality_−ε1/ε2_at_633_nm": 0.7, "colour_CIELAB": {"L*": 78, "a*": 2, "b*": 14, "C*": 14}, "sunlight_absorbed_by_an_opaque_piece_percent": 38, "daylight_through_a_10_nm_film_percent": 47, "width_of_hyperbolic_range_eV": 0.0, "absorption_of_a_small_sphere_in_water_um2_per_um3": {"400 to 700 nm": 30, "700 to 1350 nm": 6.7}, "mean_interband_ε2_from_800_to_2500_nm": 24}, "structure": {"cell": {"a": 4.344, "c": 9.957}, "sites": [["Sr", "2g", 0, 0.5, 0.2487], ["Pd", "1a", 0, 0, 0], ["Pd", "1b", 0.5, 0.5, 0], ["Pd", "1c", 0.5, 0.5, 0.5], ["Au", "1d", 0, 0, 0.5], ["Si", "2g", 0, 0.5, 0.6315], ["Si", "2g", 0, 0.5, 0.8788]], "relaxed_in": "r²SCAN", "starting_structure": "a guess, made by putting other elements into another crystal's structure, and relaxing or resizing it with learned potentials"}, "ground_state": {"method": "r²SCAN", "program": "dft", "energy_above_hull_meV_per_atom": 14, "magnetic_order": "none"}, "notes_on_the_results": {"notes": ["The mean ε₁ first rises through zero at 2.70 eV, but with an ε₂ of 6.2 that is too damped to count as a plasmon. The lowest zero that is sharp, or has little loss, is the plasmon at 14.66 eV. By axis, the lowest plasmons are: none under 8 eV (a zero at 2.33 eV is too damped) across c and 2.93 eV along c.", "Up to 8 eV, the mean ε₂ of the transitions between bands has a local peak of 8.1 at 3.1 eV. It is already over 1 at 0.3 eV, the lowest energy that is looked at, so no onset is given. A clear window, in which it stays under 1 just above the plasmon, is looked for only where the plasmon lies under 5 eV.", "At 633 nm, by axis, ε is −4.6 + 12i across c and −13 + 7.9i along c. Depending on the polarisation, it reflects 55% across c and 76% along c, a contrast of 22 points by the unrounded values.", "Between 0.5 and 5 eV, a small sphere of it in water absorbs with its most prominent peak at 2.67 eV, where its cross-section for each volume is 51 μm² per μm³ and ε is −3.1 + 2.8i for the polarisation that absorbs most. By 5 eV that cross-section has risen further, to 67. The sphere's plasmon needs ε₁ near −3.5 and a small ε₂.", "From 2.34 eV to 2.93 eV, ε₁ is negative for one polarisation and positive for another, and that is the widest of several such stretches. But to count as hyperbolic it has to be larger in size than ε₂ in both, and no such range is 0.05 eV wide. Within that stretch it comes nearest at 2.84 eV, where ε is 3.2 + 9.0i across c and −1.0 + 2.7i along c."]}, "run_times": {"this_property": ["r²SCAN single point with independent-particle optics (10 atoms, 294 k-points, 80 empty bands, k·p interpolation between the k-points): 30 min on 4 vCPUs (AMD EPYC)."]}}